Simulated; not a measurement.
{"formula": "NaFe2I8", "space_group": "C2/m", "property": "orbital make-up of the electronic states", "method": {"name": "r²SCAN+U+rVV10 (U = 2.5 eV on Fe), with Löwdin's projections of the states", "program": "our DFT code", "known_error": "In our tests on eleven compounds of Cr to Ni, VASP's U, which acts on other orbitals than our DFT code's, gave the d states 1 to 9 points more of the valence edge, in one made the lowest empty state another band's, and moved the d states' centre up by up to 0.4 eV and the anion's p down by up to 0.6 in the five where those were compared, while another choice of orbitals often changes a share by 10 to 60% of itself."}, "notes": ["Our DFT code projects the states on free atoms' orbitals, made orthogonal by Löwdin's method, and our own script averages over energy, so counts and shares are approximate.", "A shell's centre is the mean energy of the middle 80% of its filled states, over all its element's atoms, and its marks are the means around their 10% and 90% points. Its count includes its share of the bonds, so a formally empty shell has one too.", "Energies are from the Fermi level, and states are counted down to −12 eV, or −17 for I 5p. A shell may have gaps between its marks, so its centre is a mean and needn't be a level. Weight in a distant band can pull a mark far out, and the centre too.", "The U lowers the filled states of the shell that it acts on and raises the empty ones, so these figures depend on its size.", "Densities of states are of both spins, and are converged to about 5%, except beside narrow peaks and in dips. Those at the Fermi level are averaged over about 0.1 eV, so beside a steep edge they take in its tail.", "The rest of the states lies in shells that aren't named, such as most elements' outer s, or in no orbital, as between the atoms. Most metals' empty p shells aren't projected on, so their neighbours' counts and shares take in part of that weight.", "These states are calculated without spin–orbit coupling, which would split I 5p.", "The remaining notes are on the crystal's structure and ground state.", "r²SCAN+U+rVV10 can choose the wrong magnetic order, or give one to a crystal that really has none."], "caution": "The crystal's structure or ground state is in some doubt; see the notes after the results.", "values": {"filled_shells": {"Fe 3d": {"electrons_per_atom": 6.1, "centre_eV": -5.53, "lower_mark_eV": -6.3, "upper_mark_eV": -1.5}, "I 5p": {"electrons_per_atom": 5.4, "centre_eV": -1.52, "lower_mark_eV": -3.1, "upper_mark_eV": -0.4}}, "states_at_the_fermi_level_per_eV_per_atom": 0.32, "mean_states_per_eV_per_atom_in_ranges_from_the_fermi_level": {"−1.5 to 0 eV": 1.4, "−0.3 to 0 eV": 0.83, "0 to 0.3 eV": 0.19, "0 to 1.5 eV": 0.18}, "shares_at_the_fermi_level_percent": {"I 5p": 96, "Fe 3d": 3, "the rest": 1}, "states_at_the_fermi_level_per_eV_per_atom_of_its_element": {"Fe 3d": 0.05, "I 5p": 0.42}}, "structure": {"cell": {"a": 15.545, "b": 7.813, "c": 7.136, "beta": 92.81}, "sites": [["Na", "2a", 0, 0, 0], ["Fe", "4i", 0.1679, 0, 0.6226], ["I", "4i", 0.1741, 0, 0.263], ["I", "4i", 0.3223, 0, 0.7607], ["I", "8j", 0.0856, 0.2593, 0.7346]], "relaxed_in": "r²SCAN+U+rVV10 (U = 2.5 eV on Fe)", "starting_structure": "a calculated one from the Alexandria database"}, "ground_state": {"method": "r²SCAN+U+rVV10", "program": "our DFT code", "energy_above_hull_meV_per_atom": 125, "magnetic_order": "antiferromagnetic"}, "notes_on_the_results": {"notes": ["Within 1.5 eV of the Fermi level the density of states, per eV and atom and averaged over about 0.1 eV, is highest (2.07) at −0.55 eV. It stays above half of that from −1.43 to −0.23 eV. Unaveraged, it is under 0.002, as in a gap or a very light band, from about +0.46 to +1.21 eV.", "The remaining notes are on the crystal's structure and ground state.", "The crystal's relaxation moved far from the starting structure.", "The electrons with a U may settle in several states, and this is the lowest that a search found in this cell.", "The ground state's Fermi level lies about 0.4 eV below a gap of about 0.8 eV, with 2 holes between them for every 22 atoms.", "The crystal comes out as a metal with its U, which suits insulators: a U favours moments, and an order of charges or orbitals that would open a gap can be missed."]}, "run_times": {"this_property": ["Our DFT code, r²SCAN+U+rVV10 single point with density of states (22 atoms, 5×5×5 k-mesh, 10×10×10 k-mesh for the density of states, spin-polarised): 10 min on 16 vCPUs (Intel Xeon)."]}}